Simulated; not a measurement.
{"formula": "MnAu6In", "space_group": "P4/mmm", "property": "magnetic ground state among collinear orders", "method": {"name": "r²SCAN", "program": "dft", "known_error": "On metals of V to Ni other than oxides and halides in our tests, it told rightly whether a magnet has a net moment or is an antiferromagnet in 82 of 96, made strong magnets' net moments 14% too large on average, and gave moments to 13 of 22 that have no magnetic order. Its competing phases and elements may have used any of our builds. Put on one zero, their energies agreed within 0.13 meV per atom in nine of ten, but about one magnetic run in fifty ended in another state."}, "notes": ["The moments are spins alone, and a site's is that within a sphere whose radius is about 0.4 of its atom's shortest bond.", "The values with spin–orbit coupling rest on a further run, with no atom moved and the spins started along c. All the others leave it out.", "Plain r²SCAN's moments in the antiferromagnetic metals that we tested were about right where the measured ones are large, but 1 to 2 μB too high where those are about 2 μB or less. Plain r²SCAN also gives moments, small or large, to many metals that have no magnetic order."], "caution": "Some of these results are doubtful; see the notes after them.", "structure": {"cell": {"a": 4.153, "c": 8.237}, "sites": [["Mn", "1a", 0, 0, 0], ["Au", "1c", 0.5, 0.5, 0], ["Au", "1d", 0.5, 0.5, 0.5], ["Au", "4i", 0, 0.5, 0.2408], ["In", "1b", 0, 0, 0.5]], "relaxed_in": "r²SCAN", "starting_structure": "a calculated one from the Alexandria database"}, "values": {"magnetic_order": "antiferromagnetic", "kind_of_order_is_decided_in_this_method": true, "net_moment_μB_per_formula_unit": 0.0, "site_moments_μB": {"Mn": [4.38, -4.38]}, "with_spin_orbit": {"sizes_of_spin_moments_μB": {"Mn": 4.38}}, "without_it_on_the_same_k_points": {"sizes_of_spin_moments_μB": {"Mn": 4.39}}, "list_of_orders": [{"order": "the ground state's order (spins opposed in half of the Mn–Mn pairs at 4.18 Å and all at 8.13 Å)", "energy_meV_per_magnetic_atom": -20}, {"order": "spins opposed in all of the Mn–Mn pairs at 4.18 Å and all at 8.13 Å", "energy_meV_per_magnetic_atom": -2.8}, {"order": "parallel spins", "energy_meV_per_magnetic_atom": 0}, {"order": "spins opposed in none of the Mn–Mn pairs at 4.18 Å and all at 8.13 Å", "energy_meV_per_magnetic_atom": 1.6}]}, "ground_state": {"method": "r²SCAN", "program": "dft", "energy_above_hull_meV_per_atom": 39}, "notes_on_the_results": {"notes": ["By their coarse meshes of k-points, the list's energies can be several meV off.", "Spins are opposed in half of the Mn–Mn pairs at 4.15 Å and in all at 5.87 Å. The spins form alternating (101) layers, 3.7 Å apart.", "This is the lowest state found from six collinear starts. The list's distances and energies, per Mn, are from rougher runs with fewer k-points, on the structure to which parallel spins first relaxed. With the two compared states relaxed and with the full k-points, this state lies 29 meV per Mn below parallel spins. The list leaves out further states, from +2.8 up."]}}